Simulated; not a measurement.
{"formula": "Pd3Te2Se2", "space_group": "C2/m", "property": "Bader charges", "method": {"name": "r²SCAN, with Bader's analysis of the density", "program": "our DFT code", "known_error": "In our tests on over 100 crystals, our DFT code's and VASP's mean charges of an element differed by 0.01 e in the median, and by about 0.3 e at most, in perchlorates, where our DFT code's match a calculation with all the electrons."}, "notes": ["A Bader charge is not an oxidation state: in a salt it's usually smaller, and in an alloy it also counts how the atoms share the space.", "Our own script averages the atoms' charges, and gives any maximum of the density on a bond between two like atoms of a non-metal or metalloid to those atoms.", "Electrons between the atoms, as in an electride, count as an atom's unless the density has a maximum there.", "The values leave out spin–orbit coupling."], "values": {"mean_charges_e": {"Pd": 0.06, "Te": 0.21, "Se": -0.3}, "mean_basin_volumes_Å3": {"Pd": 17.9, "Te": 28.7, "Se": 25.7}}, "structure": {"cell": {"a": 12.997, "b": 3.9, "c": 6.743, "beta": 108.17}, "sites": [["Pd", "2a", 0, 0, 0], ["Pd", "4i", 0.2381, 0, 0.7427], ["Te", "4i", 0.3723, 0, 0.1331], ["Se", "4i", 0.1514, 0, 0.3361]], "relaxed_in": "r²SCAN", "starting_structure": "a calculated one from the Alexandria database"}, "ground_state": {"method": "r²SCAN", "program": "our DFT code", "energy_above_hull_meV_per_atom": 84, "magnetic_order": "none"}, "run_times": {"this_property": ["Our DFT code, r²SCAN single point with Bader charges (7 atoms, 600 k-points): 15 s on 16 vCPUs (Intel Xeon)."]}}